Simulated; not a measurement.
{"formula": "SrC2O2N2", "space_group": "R3c", "property": "elastic stiffness", "method": {"name": "r²SCAN, from the stresses under small strains with the atoms relaxed, at 0 K", "program": "dft", "known_error": "In our tests of r²SCAN on semiconductors and insulators without moments, the bulk modulus was typically 6% from the measured one (167 crystals), and the shear modulus 4%, mostly too high (57)."}, "notes": ["The remaining notes are on the crystal's structure and ground state.", "The gap in r²SCAN is typically 20 to 30% too narrow, by our tests."], "caution": "Some of these results are doubtful; see the notes after them.", "structure": {"cell": {"a": 11.914, "c": 12.56}, "sites": [["Sr", "18b", 0.0049, 0.3573, 0], ["C", "18b", 0.1204, 0.022, 0.1416], ["C", "18b", 0.1263, 0.0423, 0.8811], ["O", "18b", 0.141, 0.4278, 0.8132], ["O", "18b", 0.1704, 0.4175, 0.5421], ["N", "18b", 0.023, 0.1247, 0.6405], ["N", "18b", 0.0442, 0.1306, 0.3827]], "relaxed_in": "r²SCAN", "starting_structure": "a measured one from the Crystallography Open Database"}, "values": {"bulk_modulus_GPa": null, "shear_modulus_GPa": null, "young_modulus_GPa": null, "poisson_ratio": null, "elastically_stable": null, "elastic_constants_GPa": null, "density_g_per_cm3": 3.32}, "ground_state": {"method": "r²SCAN", "program": "dft", "energy_above_hull_meV_per_atom": 0, "magnetic_order": "none"}, "notes_on_the_results": {"notes": ["A strain of about 1% moves atoms by up to 0.22 Å, too far for the stresses to be taken as linear in it, so there are no reliable elastic constants. The crystal is very soft along that motion, or unstable. Atoms of the site O2, counting that element's sites in the structure's order, move furthest, one of them roughly along c, under the strain ε₁ = −0.2%, ε₂ = −0.8%, ε₆ = −0.9% (x along a and y in the plane of a and b).", "A linear fit to the stresses all the same gives, in GPa, C₁₁ = 112, C₁₂ = 107, C₁₃ = 31.2, C₃₃ = 63.0, C₄₄ = 1.1, C₁₄ = −16.7 (atoms relaxed under strains of about 1%, x along a and y in the plane of a and b). By those the crystal would be mechanically unstable. These numbers may be far off, and don't count as results."]}, "run_times": {"this_property": ["r²SCAN relaxation in a fixed cell for the elastic constants, 4 runs (42 atoms, 54 k-points): from 71 s (5 steps) to 1.9 min (7 steps) on 16 vCPUs (AMD EPYC), summing to 5.8 min."]}}